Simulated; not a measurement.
{"series": "Exchange of X in PX3 with H2O, in the gas", "what_changes": "the ligand X", "about": "These values are gathered from the members' own records, and the series may have further members that aren't given here. A pair of members is compared in the methods that have both. The methods disagree on it if two put it in opposite orders, each by more than any stated margin, and it's otherwise too close to tell if one is within that margin. Signs are counted likewise. A percentage is null where the mean size is within the margin. Agreement between methods doesn't show that they're right.", "quantities": [{"quantity": "the reaction's enthalpy at 298 K, in kJ/mol", "methods_and_checks": ["Single points, in Gaussian bases, on PBE0-D3(BJ) structures, with shared vibrational and spin–orbit terms. CCSD(T) is in a triple-zeta basis, with MP2's correction to quadruple zeta. A member may never have been made. The check that follows covers only the members that are marked as within it. On 30 measured exchange enthalpies (nearly all the mean, per ligand, of replacing all of a centre's halides, methyls or hydrides with HF or water), ωB97M-V is off by a mean of 5 kJ/mol (11%), and passes the marks that were set beforehand."], "members": [{"member": "PH3 (X = H)", "ωB97M-V": 30.5, "PBE0-D3(BJ)": 37.0, "r²SCAN-D4": 30.0, "ωB97M(2)": 32.1, "CCSD(T)": 33.3}, {"member": "PMe3 (X = Me)", "ωB97M-V": -42.4, "PBE0-D3(BJ)": -34.9, "r²SCAN-D4": -43.5, "ωB97M(2)": -41.1, "CCSD(T)": -38.3}, {"member": "PEt3 (X = Et)", "ωB97M-V": -40.8, "PBE0-D3(BJ)": -33.4, "r²SCAN-D4": -42.4, "ωB97M(2)": -39.1, "CCSD(T)": -35.3}, {"member": "PF3 (X = F)", "ωB97M-V": 18.8, "PBE0-D3(BJ)": 15.7, "r²SCAN-D4": 20.5, "ωB97M(2)": 18.3, "CCSD(T)": 18.0}, {"member": "PCl3 (X = Cl)", "ωB97M-V": -26.3, "PBE0-D3(BJ)": -18.5, "r²SCAN-D4": -21.7, "ωB97M(2)": -27.1, "CCSD(T)": -24.7}, {"member": "PBr3 (X = Br)", "ωB97M-V": -19.7, "PBE0-D3(BJ)": -8.1, "r²SCAN-D4": -13.2, "ωB97M(2)": -16.2, "CCSD(T)": -15.0}, {"member": "PI3 (X = I)", "ωB97M-V": -5.9, "PBE0-D3(BJ)": 8.5, "r²SCAN-D4": 0.4, "ωB97M(2)": 0.6, "CCSD(T)": 4.2}, {"member": "P(NMe2)3 (X = NMe2, dimethylamido)", "ωB97M-V": -18.6, "PBE0-D3(BJ)": -14.5, "r²SCAN-D4": -20.5, "ωB97M(2)": -17.1, "CCSD(T)": -15.2}, {"member": "P(NEtMe)3 (X = NEtMe, ethylmethylamido)", "ωB97M-V": -18.4, "PBE0-D3(BJ)": -16.3, "r²SCAN-D4": -21.6, "ωB97M(2)": -16.3, "CCSD(T)": -14.2}, {"member": "P(NEt2)3 (X = NEt2, diethylamido)", "ωB97M-V": -24.0, "PBE0-D3(BJ)": -22.0, "r²SCAN-D4": -30.9, "ωB97M(2)": -23.4, "CCSD(T)": -20.5}, {"member": "P(OMe)3 (X = OMe, methoxo)", "ωB97M-V": 6.2, "PBE0-D3(BJ)": 5.7, "r²SCAN-D4": 6.9, "ωB97M(2)": 8.0, "CCSD(T)": 9.3}, {"member": "P(OEt)3 (X = OEt, ethoxo)", "ωB97M-V": 10.0, "PBE0-D3(BJ)": 9.4, "r²SCAN-D4": 8.8, "ωB97M(2)": 11.3, "CCSD(T)": 12.9}, {"member": "P(OiPr)3 (X = OiPr, isopropoxo)", "ωB97M-V": 11.8, "PBE0-D3(BJ)": 9.6, "r²SCAN-D4": 9.8, "ωB97M(2)": 12.8, "CCSD(T)": 15.0}, {"member": "P(OtBu)3 (X = OtBu, tert-butoxo)", "ωB97M-V": 0.7, "PBE0-D3(BJ)": -2.0, "r²SCAN-D4": -2.7, "ωB97M(2)": 0.6, "CCSD(T)": 2.8}], "agreement": {"margin": 4.0, "all methods": {"on_each_member's_sign": {"agree": 12, "disagree": 1, "too_close_to_tell": 1}, "on_each_pair's_order": {"agree": 76, "disagree": 2, "too_close_to_tell": 13}}, "PBE0-D3(BJ) against ωB97M-V": {"on_each_member's_sign": {"agree": 12, "disagree": 1, "too_close_to_tell": 1}, "on_each_pair's_order": {"agree": 77, "disagree": 1, "too_close_to_tell": 13}, "mean_difference": 3.88, "mean_absolute_difference_as_percent_of_the_mean_size": 26.5, "mean_absolute_difference_in_changes_between_members_as_percent_of_their_mean_size": 24.6}, "r²SCAN-D4 against ωB97M-V": {"on_each_member's_sign": {"agree": 12, "disagree": 0, "too_close_to_tell": 2}, "on_each_pair's_order": {"agree": 80, "disagree": 0, "too_close_to_tell": 11}, "mean_difference": -0.143, "mean_absolute_difference_as_percent_of_the_mean_size": 15.2, "mean_absolute_difference_in_changes_between_members_as_percent_of_their_mean_size": 16.5}, "ωB97M(2) against ωB97M-V": {"on_each_member's_sign": {"agree": 12, "disagree": 0, "too_close_to_tell": 2}, "on_each_pair's_order": {"agree": 83, "disagree": 0, "too_close_to_tell": 8}, "mean_difference": 1.54, "mean_absolute_difference_as_percent_of_the_mean_size": 8.9, "mean_absolute_difference_in_changes_between_members_as_percent_of_their_mean_size": 7.2}, "CCSD(T) against ωB97M-V": {"on_each_member's_sign": {"agree": 12, "disagree": 1, "too_close_to_tell": 1}, "on_each_pair's_order": {"agree": 82, "disagree": 0, "too_close_to_tell": 9}, "mean_difference": 3.6, "mean_absolute_difference_as_percent_of_the_mean_size": 19.0, "mean_absolute_difference_in_changes_between_members_as_percent_of_their_mean_size": 9.4}}}, {"quantity": "the saddle point's enthalpy over the separate reactants at 298 K, in kJ/mol", "methods_and_checks": ["Single points, in Gaussian bases, on PBE0-D3(BJ) structures, with shared vibrational and spin–orbit terms. CCSD(T) is in a triple-zeta basis, with MP2's correction to quadruple zeta. A member may never have been made. The check that follows covers only the members that are marked as within it. A check on 9 measured activation energies (of β-hydride elimination from alkyls of B, Al and Ga, and of the decay of SiH4, Si2H6 and GeH4) missed its marks, as only 5 gave a saddle in PBE0. With ωB97M-V added for such saddles, 9 of the same cases give one, and ωB97M-V is off by a mean of 10 kJ/mol (6.3%), and most on Si2H6, whose saddle lies under its products. Its changes between like molecules are 83% off, and too few are clear for a verdict. Any complex of the two reactants isn't calculated here. Where a Lewis acid meets a base such as NH3 or H2O, the barrier from their complex can be higher by 100 kJ/mol or more."], "members": [{"member": "PH3 (X = H)", "ωB97M-V": 271.4, "PBE0-D3(BJ)": 260.3, "r²SCAN-D4": 255.5, "ωB97M(2)": 280.0, "CCSD(T)": 284.8}, {"member": "PMe3 (X = Me)", "ωB97M-V": 293.3, "PBE0-D3(BJ)": 286.2, "r²SCAN-D4": 275.1, "ωB97M(2)": 301.5, "CCSD(T)": 303.0}, {"member": "PEt3 (X = Et)", "ωB97M-V": 303.7, "PBE0-D3(BJ)": 294.4, "r²SCAN-D4": 278.8, "ωB97M(2)": 309.2, "CCSD(T)": 312.6}, {"member": "PF3 (X = F)", "ωB97M-V": 131.8, "PBE0-D3(BJ)": 127.4, "r²SCAN-D4": 121.8, "ωB97M(2)": 139.1, "CCSD(T)": 147.7}, {"member": "PCl3 (X = Cl)", "ωB97M-V": 177.7, "PBE0-D3(BJ)": 170.0, "r²SCAN-D4": 155.5, "ωB97M(2)": 182.8, "CCSD(T)": 187.2}, {"member": "PBr3 (X = Br)", "ωB97M-V": 174.9, "PBE0-D3(BJ)": 167.8, "r²SCAN-D4": 153.9, "ωB97M(2)": 179.6, "CCSD(T)": 183.0}, {"member": "P(NMe2)3 (X = NMe2, dimethylamido)", "ωB97M-V": 121.5, "PBE0-D3(BJ)": 119.4, "r²SCAN-D4": 107.7, "ωB97M(2)": 121.3, "CCSD(T)": 124.1}, {"member": "P(NEtMe)3 (X = NEtMe, ethylmethylamido)", "ωB97M-V": 125.6, "PBE0-D3(BJ)": 123.9, "r²SCAN-D4": 111.3, "ωB97M(2)": 126.6, "CCSD(T)": 129.6}, {"member": "P(NEt2)3 (X = NEt2, diethylamido)", "ωB97M-V": 124.6, "PBE0-D3(BJ)": 126.1, "r²SCAN-D4": 109.0, "ωB97M(2)": 127.7}, {"member": "P(OMe)3 (X = OMe, methoxo)", "ωB97M-V": 152.1, "PBE0-D3(BJ)": 148.8, "r²SCAN-D4": 137.3, "ωB97M(2)": 156.7, "CCSD(T)": 161.6}, {"member": "P(OEt)3 (X = OEt, ethoxo)", "ωB97M-V": 152.5, "PBE0-D3(BJ)": 149.8, "r²SCAN-D4": 138.1, "ωB97M(2)": 157.2, "CCSD(T)": 162.0}, {"member": "P(OiPr)3 (X = OiPr, isopropoxo)", "ωB97M-V": 160.4, "PBE0-D3(BJ)": 155.8, "r²SCAN-D4": 147.6, "ωB97M(2)": 165.4, "CCSD(T)": 169.4}, {"member": "P(OtBu)3 (X = OtBu, tert-butoxo)", "ωB97M-V": 170.6, "PBE0-D3(BJ)": 167.7, "r²SCAN-D4": 154.4, "ωB97M(2)": 174.5}], "agreement": {"margin": 4.0, "all methods": {"on_each_member's_sign": {"agree": 13, "disagree": 0}, "on_each_pair's_order": {"agree": 68, "disagree": 0, "too_close_to_tell": 10}}, "PBE0-D3(BJ) against ωB97M-V": {"on_each_member's_sign": {"agree": 13, "disagree": 0}, "on_each_pair's_order": {"agree": 70, "disagree": 0, "too_close_to_tell": 8}, "mean_difference": -4.81, "mean_absolute_difference_as_percent_of_the_mean_size": 2.8, "mean_absolute_difference_in_changes_between_members_as_percent_of_their_mean_size": 5.8}, "r²SCAN-D4 against ωB97M-V": {"on_each_member's_sign": {"agree": 13, "disagree": 0}, "on_each_pair's_order": {"agree": 70, "disagree": 0, "too_close_to_tell": 8}, "mean_difference": -16.5, "mean_absolute_difference_as_percent_of_the_mean_size": 9.1, "mean_absolute_difference_in_changes_between_members_as_percent_of_their_mean_size": 6.7}, "ωB97M(2) against ωB97M-V": {"on_each_member's_sign": {"agree": 13, "disagree": 0}, "on_each_pair's_order": {"agree": 74, "disagree": 0, "too_close_to_tell": 4}, "mean_difference": 4.73, "mean_absolute_difference_as_percent_of_the_mean_size": 2.6, "mean_absolute_difference_in_changes_between_members_as_percent_of_their_mean_size": 4.1}, "CCSD(T) against ωB97M-V": {"on_each_member's_sign": {"agree": 11, "disagree": 0}, "on_each_pair's_order": {"agree": 53, "disagree": 0, "too_close_to_tell": 2}, "mean_difference": 9.1, "mean_absolute_difference_as_percent_of_the_mean_size": 4.8, "mean_absolute_difference_in_changes_between_members_as_percent_of_their_mean_size": 5.3}}}]}